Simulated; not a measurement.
{"title": "A matched pair for the selective deposition of Mo: MoOCl₄, with no inhibitor, on Mo(110) and on fluorinated Al₂O₃", "precursor": "MoOCl₄ [tetrachlorooxomolybdenum]", "co-reactant": "H₂ [hydrogen]", "series": ["Selective deposition: each precursor, with no inhibitor, on two surfaces. The first is bare Mo(110), and the second is amorphous Al₂O₃ with 7.2 F per nm²", "Selective deposition: MoOCl₄ [tetrachlorooxomolybdenum], with no inhibitor, on two surfaces. The first is bare Mo(110), and the second is each member in turn"], "method": "Plane-wave PAW DFT, on periodic slabs. Learned potentials quenched any glass and proposed the poses and paths, and r²SCAN+rVV10 refined the lowest, so it gives the structures, bond lengths and charges. The other functionals' energies are single points on those structures, with hybrids only where the slab has a gap. A lower pose or path may exist, and only a few sorts of first reaction were searched.", "known_errors": "Such calculations failed our test of whether they predict a measured selectivity. A kinetic rule, which we fixed beforehand, turned their energies into a call of growth on one surface, on the other, or with no selectivity. It was right for 22 of 50 published cases (44%), where always saying “no selectivity” is right for 25. Of the 25 selective cases it got 6 and had 3 backwards, and it called 9 of the other 25 selective. Where all the functionals agreed it was right for 19 of 38. On 24 further cases it got 11, as does that same guess. This tests the slabs, the energies and that rule together, and says nothing of any one energy's accuracy. The simpler comparisons of rates that are given here weren't tested themselves, and neither they nor the methods' agreement should be read as a forecast of whether or where a film grows. Each surface is one small, ideal patch, which is taken to stay as it is. A rate is that of the most reactive site that was found, however scarce, so a face with few such sites can seem as reactive as one with many. Steps, grain boundaries, dirt, later reactions, the precursor's decomposition in the gas and the growth of nuclei are left out, so a ratio of first steps' rates isn't a film's selectivity. This method's transition states missed our check against measurements: r²SCAN+rVV10 put 18 of 19, mostly of small molecules on silicon and metals, lower against the gas than experiments do, and was off by 0.38 eV on average (76% of their mean size, or 3.7 decades in a rate at 250 °C), and rev-vdW-DF2 by 0.30 eV (59%). A second check judged r²SCAN+rVV10's mean errors by pass marks that we fixed beforehand. Its measurements are mostly of small molecules, and its desorptions mostly of weakly bound ones, near 200 K. The 55 free-energy barriers to desorption from metals were 22% off, mostly too high, which passes, but is no better than guessing one value for all (rev-vdW-DF2 was 30% off, mostly too low, and misses). Without Au and Ag r²SCAN+rVV10's error is 32%, which would miss. The 31 on bare oxides and graphite were 18% off, which passes (rev-vdW-DF2 was 29% off, and misses). The 20 prefactors of desorption were 1.5 decades off, mostly too high, which only just passes, but is no better than guessing one value for all. The 16 free-energy barriers to a first reaction on metals were 26% off, mostly too low, which misses (rev-vdW-DF2 was 26% off, mostly too low, and misses). The 14 free-energy barriers to a layer's decomposition on metals were 51% off, mostly too high, which misses, and is no better than guessing one value for all (rev-vdW-DF2 was 50% off, and misses). The worst was four times too high, in a perfect layer that left its fragments no free site, and 3 more layers gave no value. The 10 chances that a precursor reacts at a collision were 4.2 decades off, too high in 8, which misses, and is no better than guessing one value for all (rev-vdW-DF2 was 4.0 decades off, too high in 8, and misses). About half of those references are our estimates from the dose that saturates a face, whereas the calculation is for its best site. The 12 chances that H₂ or CH₄ reacts at a collision with a metal were 1.6 decades off, too high in 12, which passes (rev-vdW-DF2 was 1.0 decades off, too high in 10, and passes). The 43 full layers' densities were 27% off, which misses. On metals the outcome was right for 42 of 43 molecules that react on heating, and 18 of 27 that leave whole, which misses. Another 5 of its slowest cases hadn't ended. No rate was checked for a precursor of Mo, Ru or Hf, on a native oxide, or for any precursor on a layer. The fluorinated Al₂O₃ slab isn't in its lowest form. The values here count from the slab as it was prepared, unless they say otherwise.", "definitions": "Energies are electronic ones, in eV, with no zero-point term. A binding energy, a top and a reaction energy count from the surface and the molecule apart, and are negative where they lie lower. A reaction's top is its highest saddle, or what stands in for one, and its products may lie higher still. Its barrier is that top above the whole molecule's bound state, as it's given. No barrier was searched between that state and the gas or a path's start, so the desorption barrier is taken as the binding's size. A reaction's values are those of the site where its path was followed, and its product may lie lower at another. A table of the fastest reaction's rates takes each method's own fastest at each temperature. A star marks what is bound to the surface, and ·H a molecule or ligand that has taken up a hydrogen.", "rates": {"about": "Rates are by transition-state theory, from each named method's energies on r²SCAN+rVV10's structures, with a value for each temperature. The spread is the range of the methods' logarithms. rev-vdW-DF2 and optB88-vdW are close kin, so their agreement shows little. Gases are ideal, with their translation, rigid rotation, symmetry number and spin. Calculated vibrations are r²SCAN+rVV10's harmonic ones, of the whole molecule and of the surface's light atoms that it engages. A small imaginary one counts as real, and any under 50 cm⁻¹ is raised to that. Estimated vibrations come from a rule of ours, which turns a gas's rigid motions into soft vibrations and is fitted to calculated ones, so their prefactors are only typical ones. On 919 calculated states, most of them outside that fit, it misses the free energy's thermal part by 12% on average (about 13-fold in a rate at 280 °C), and by far more with bulky ligands, so it's shifted to match a like calculated state where there is one. Every site is taken to cover 0.2 nm², to match the calculated one, to ignore its neighbours and to trap each molecule that strikes it while it's empty. Desorption follows from that by detailed balance. “At once” marks a constant over kT/h, about 10¹³ s⁻¹, where this theory fails and no spread is given. A reaction's rate is how fast an unreacted site is converted for good, if that were its only reaction. A product can fall back until its by-product leaves, or until a further step uses it up, which is assumed to take a second. Only the time that a site spends unreacted is counted, so a rate can exceed that step's. An H atom that splits off an arriving molecule on a metal is assumed not to return. The rate includes the wait for a molecule, so it can't exceed the collisions, and methods that all reach that limit may still differ on the barrier. Tunnelling, other conformers and a weakly bound molecule's free gliding are left out, so the spread isn't the whole error. These are single steps on an ideal face, and not rates of growth.", "celsius": [250, 400, 550], "pressures_Pa": {"precursor": 10, "co-reactant": 100}}, "surfaces": {"Mo(110)": {"is": "bare Mo(110)", "work_function_eV": {"r²SCAN+rVV10": 4.74}}, "fluorinated Al₂O₃": {"is": "amorphous Al₂O₃ with 7.2 F per nm²", "note": "This is one patch of 1.1 nm² of one glass, whose sites differ from each other and from other patches'.", "slab's_band_edges_from_the_vacuum_eV": {"r²SCAN+rVV10": {"highest_filled": -8.38, "lowest_empty": -3.87}, "HSE06-D3(BJ)": {"highest_filled": -9.28, "lowest_empty": -3.71}}}}, "precursor_on_the_clean_surfaces": {"Mo(110)": {"cell": "1.12 nm², 64 atoms before the gas, 3×3 k-points and 540 eV", "doubts": ["Some of these results are doubtful; see the notes after them."], "whole_molecule": "No adsorbed state in which it stays whole is given.", "fastest_reaction_by_r²SCAN+rVV10_at_400_C": {"equation": "MoOCl₄ → MoOCl₃* + Cl*", "doubts": ["Some of these results are doubtful; see the notes after them."], "sort": "scission of its Mo–Cl bond", "bader_charge_of_the_gas's_atoms_at_its_end_e": -2.13, "reaction_energy_eV": {"r²SCAN+rVV10": -7.1, "rev-vdW-DF2": -6.48, "optB88-vdW": -6.42, "spread": "0.68 eV (10%)"}, "vibrations": "calculated", "notes_on_the_results": {"doubts": ["No barrier was found on the path to its product, so its rate is an upper limit."]}}, "log10_rate_of_the_fastest_reaction_per_site_per_second": {"r²SCAN+rVV10": [4.2, 4.1, 4.1], "rev-vdW-DF2": [4.2, 4.1, 4.1], "optB88-vdW": [4.2, 4.1, 4.1], "spread": [0.0, 0.0, 0.0]}, "other_reactions": [{"equation": "MoOCl₄ → MoCl₄* + O*", "doubts": ["Some of these results are doubtful; see the notes after them."], "r²SCAN+rVV10": {"top_eV": -6.28, "reaction_energy_eV": -8.04}, "notes_on_the_results": {"doubts": ["Its saddle is DFT's version of a proposed path's top, and wasn't joined to the reactants and the product, so a higher one may lie on the way.", "Its reaction energy is that of a lower form of the product, to which no way was calculated."]}}], "notes_on_the_results": {"doubts": ["No bound state of the whole molecule was found.", "The search for poses also met a reacted state (MoOCl₄ → MoOCl* + Cl* + Cl* + Cl*) at about -8.4 eV in r²SCAN+rVV10, below the bound molecule and every product on the surface that is given. No path to it is given, so the molecule may be held more firmly than these values and rates suggest."]}}, "fluorinated Al₂O₃": {"cell": "1.11 nm², 103 atoms before the gas, 1×1 k-points and 570 eV", "doubts": ["Some of these results are doubtful; see the notes after them."], "whole_molecule": {"held_by": "1 bond between its Cl and the face's Al and 1 bond between its Mo and the face's F", "shortest_distances_Å": {"its Cl to the face's Al": 2.33, "its Mo to the face's F": 2.27}, "its_most_stretched_bond": "Mo–Cl, by 13%", "bader_charge_of_the_bound_molecule_e": 0.02, "binding_energy_eV": {"r²SCAN+rVV10": -1.26, "rev-vdW-DF2": -1.08, "optB88-vdW": -1.29, "HSE06-D3(BJ)": -1.35, "ωB97M-V": -1.32, "spread": "0.27 eV (21%)"}, "vibrations": "calculated", "desorption": {"log10_prefactor_per_second_at_400_C": 17.0, "log10_rate_constant_per_second": {"r²SCAN+rVV10": [6.2, 8.6, 10.1], "rev-vdW-DF2": [8.0, 10.0, 11.3], "optB88-vdW": [5.9, 8.4, 10.0], "HSE06-D3(BJ)": [5.3, 7.9, 9.6], "ωB97M-V": [5.6, 8.1, 9.7], "spread": [2.7, 2.1, 1.7]}}}, "fastest_reaction_by_r²SCAN+rVV10_at_400_C": {"equation": "F* + MoOCl₄ → Cl* + MoOFCl₃", "sort": "a swap of its Cl for the face's F", "lengths_at_its_top_Å": {"Mo–Cl, parting": 3.27, "Mo–F, forming": 2.07, "Cl–Al, forming": 2.21}, "barrier_eV": {"r²SCAN+rVV10": 0.96, "rev-vdW-DF2": 1.07, "optB88-vdW": 1.0, "HSE06-D3(BJ)": 0.99, "spread": "0.11 eV (11%)"}, "top_eV": {"r²SCAN+rVV10": -0.31, "rev-vdW-DF2": -0.01, "optB88-vdW": -0.29, "HSE06-D3(BJ)": -0.36, "spread": "0.35 eV (113%)"}, "reaction_energy_with_the_by_product_in_the_gas_eV": {"r²SCAN+rVV10": 0.09, "rev-vdW-DF2": 0.14, "optB88-vdW": 0.13, "HSE06-D3(BJ)": 0.09, "spread": "0.05 eV"}, "desorption_barrier_of_the_by_product_eV": {"r²SCAN+rVV10": 0.54, "rev-vdW-DF2": 0.29, "optB88-vdW": 0.56, "HSE06-D3(BJ)": 0.6, "spread": "0.31 eV (57%)"}, "vibrations": "calculated", "log10_prefactor_per_second_at_400_C": 11.7, "notes_on_the_results": {"doubts": ["A path with a saddle 0.17 eV lower was passed over, for its poorer product or its other stages."]}}, "log10_rate_of_the_fastest_reaction_per_site_per_second": {"r²SCAN+rVV10": [0.5, 0.1, -0.2], "rev-vdW-DF2": [-2.4, -2.2, -2.0], "optB88-vdW": [0.3, -0.1, -0.3], "HSE06-D3(BJ)": [1.0, 0.5, 0.2], "spread": [3.4, 2.7, 2.2]}, "other_reactions": [{"equation": "MoOCl₄ → MoOCl₃* + Cl*", "r²SCAN+rVV10": {"top_eV": -0.78, "reaction_energy_eV": -1.21}, "notes_on_the_results": {"doubts": ["At 400 °C its product mostly falls back."]}}, {"equation": "F* + MoOCl₄ → MoOFCl₄*, bound by one of its O in the place of that F", "r²SCAN+rVV10": {"top_eV": -0.19, "reaction_energy_eV": -0.7}, "notes_on_the_results": {"doubts": ["At 400 °C its product mostly falls back."]}}], "notes_on_the_results": {"doubts": ["The face has rearranged under the bound molecule, in that 1 of its Al–F bonds parted. The binding includes that, and no barrier to it was searched for.", "D3's coefficients for Mo switch near these structures, by a step of about 0.08 eV for each such atom, so HSE06-D3(BJ)'s values are less sure."]}}}, "co_reactant_on_the_clean_surface": {"Mo(110)": {"cell": "1.12 nm², 64 atoms before the gas, 3×3 k-points and 510 eV", "whole_molecule": {"held_by": "2 bonds between its H and the face's Mo", "shortest_distances_Å": {"its H to the face's Mo": 1.88}, "its_most_stretched_bond": "H–H, by 17%", "bader_charge_of_the_bound_molecule_e": -0.17, "binding_energy_eV": {"r²SCAN+rVV10": -0.5, "rev-vdW-DF2": -0.4, "optB88-vdW": -0.35, "spread": "0.15 eV (30%)"}, "vibrations": "calculated", "desorption": {"log10_prefactor_per_second_at_400_C": 14.4, "log10_rate_constant_per_second": {"r²SCAN+rVV10": [10.2, 11.2, 11.7], "rev-vdW-DF2": [11.1, 11.9, 12.3], "optB88-vdW": [11.6, 12.3, 12.6], "spread": [1.4, 1.1, 0.9]}}}, "fastest_reaction_by_r²SCAN+rVV10_at_400_C": {"equation": "H₂ → H* + H*", "doubts": ["Some of these results are doubtful; see the notes after them."], "sort": "scission of its H–H bond", "lengths_at_its_top_Å": {"H–H, parting": 1.06}, "bader_charge_of_the_gas's_atoms_at_its_end_e": -0.98, "barrier_eV": {"r²SCAN+rVV10": 0.05, "rev-vdW-DF2": 0.07, "optB88-vdW": 0.08, "spread": "0.03 eV"}, "top_eV": {"r²SCAN+rVV10": -0.45, "rev-vdW-DF2": -0.34, "optB88-vdW": -0.27, "spread": "0.18 eV (40%)"}, "reaction_energy_eV": {"r²SCAN+rVV10": -1.62, "rev-vdW-DF2": -1.41, "optB88-vdW": -1.33, "spread": "0.29 eV (18%)"}, "vibrations": "calculated", "log10_prefactor_per_second_at_400_C": 13.0, "notes_on_the_results": {"doubts": ["By r²SCAN+rVV10 at 400 °C its H could return within a second, so its rate holds only if that H is carried off."]}}, "log10_rate_of_the_fastest_reaction_per_site_per_second": {"r²SCAN+rVV10": [6.2, 6.2, 6.1], "rev-vdW-DF2": [6.2, 6.1, 6.0], "optB88-vdW": [6.2, 6.0, 5.9], "spread": [0.0, 0.2, 0.2]}}}, "comparison": {"about": "These are calculated steps on ideal slabs, and no forecast of whether or where a film grows, even where the methods agree. A rule that we built on such steps called 22 of 50 published cases of selective deposition rightly (44%), where always saying “no selectivity” gets 25. What follows comes from the same states as the rates above. The precursor's uptake is how often an empty site gains it for at least a second. Where the bound molecule stays that long, every collision is assumed to count, less any that a calculated saddle before that state turns back. Otherwise it's the collisions times the chance of its likeliest reaction that leaves its central atom there. It has a range where a product can fall back or carry that atom off, or where the whole molecule, if it ignored its neighbours, would fill most sites but leaves within a second, as the further step that uses that state up takes a second or no time. Where r²SCAN+rVV10 has a by-product leave within that second, its calculated exit is the further step, and gives no range.", "log10_of_the_precursor's_uptake_on_Mo(110)_over_that_on_fluorinated Al₂O₃": {"r²SCAN+rVV10": ["0.1 to 7.6", "0.6 to 10.1", "1.4 to 11.6"], "rev-vdW-DF2": ["2.1 to 11.0", "2.8 to 12.7", "3.2 to 13.7"], "optB88-vdW": ["0.3 to 9.3", "1.2 to 11.4", "1.9 to 12.7"], "spread": [3.4, 2.6, 2.1]}, "at_400_C": "By r²SCAN+rVV10, on Mo(110) the precursor is taken up by reacting (MoOCl₄ → MoOCl₃* + Cl*), at about 10^4 s⁻¹. On Mo(110) DFT didn't search for a barrier on the way to that path's start, so the rate may be too high. On fluorinated Al₂O₃ the precursor is taken up by reacting (MoOCl₄ → MoOCl₃* + Cl*), at about 10^-6 s⁻¹, or at about 10^3 s⁻¹ if that product, which can fall back, is used up at once. On fluorinated Al₂O₃ the precursor also reacts and leaves again (F* + MoOCl₄ → Cl* + MoOFCl₃), at about 10^0 s⁻¹, which doesn't deposit its central atom but changes the face. Its calculated uptake is left undecided between the two by r²SCAN+rVV10, but at least tenfold faster on Mo(110) by rev-vdW-DF2 and optB88-vdW."}, "run_times": {"about": "Measured hours of all the calculations that this pair draws on, most of which other records share. A card is a GPU.", "programs": ["dft", "dft", "PET-MAD-S 1.6.0", "simple-dftd3 1.7"], "r²SCAN+rVV10": {"core_hours": 346.84, "card_hours": 0.03}, "rev-vdW-DF2": {"core_hours": 18.23}, "optB88-vdW": {"core_hours": 16.84}, "HSE06-D3(BJ)": {"core_hours": 14.21}, "ωB97M-V": {"core_hours": 25.58}, "searches, and other runs": {"core_hours": 108.64, "card_hours": 0.1}}}